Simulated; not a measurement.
{"material": "amorphous Si₇₂Y₂₈ oxynitride with 67% N", "family": "silicate glasses and oxynitrides", "design": {"base": "Si", "second": "Y", "second_percent": 28, "third": null, "third_percent": 0, "fourth": null, "fourth_percent": 0, "nitrogen": 67}, "nominal_atomic_percent": {"N": 39.0, "O": 19.21, "Si": 30.08, "Y": 11.7}, "method": "The learned potential PET-MAD-S 1.6 cooled 6 melts of about 102 atoms (starting temperature 3600 to 4000 K) at 80 to 88 K/ps, with its pressure corrected to DFT's, to 45% of their starting temperature, and then to 300 K in a few ps. r²SCAN+rVV10 then relaxed each glass's atoms and volume at 0 K. Springs kept the hot anions from pairing. So fast a quench leaves more disorder than a real glass has, and the composition may really crystallise or unmix. VASP then calculated the cells in r²SCAN+rVV10 at one k-point, without spin. A cell counts as relaxed if no force is over 0.15 eV/Å. A learned potential proposes how the ions follow a strain or a field, and directions in which it slides are pinned. That can leave one cell's modulus a fifth too high. The moduli are Voigt's averages, an upper bound. Neighbours are counted within 1.32 times the cation's usual distance to its three nearest anions, and their means are over the cations. The mean bond length averages each kind of bond's median. The formation energy is from the elements' crystals and molecules, whose runs had their own cutoff and k-meshes, with no correction. The electrons' responses are plain r²SCAN's. The spectrum is of independent electrons on a finer mesh, with the empty bands raised by HSE06's shift. Tauc's line is fitted where α is 30,000 to 200,000 per cm, and no gap is given where it ends well below the cells' lowest transitions. The index is at 633 nm, from ε∞ in a finite field, with that spectrum's dispersion.", "check_against_measurements": {"summary": "Against measurements on dense films and bulk glasses of oxides and oxynitrides, this method's mean error, and its root-mean-square error in a change, were: density 1% low and 5% (45 cases); Young's modulus 18% low and 21% (29 cases); index 1% high and 3% (34 cases); dielectric constant κ 3% low and 37% (76 cases); Tauc gap 13% low and 23% (31 cases, and 1 with no value). Over amorphous materials of all sorts, they were 1% high and 2% for 50 bond lengths, and 1% high and 13% for 53 coordination numbers. No formation energy or thermal conductivity was compared.", "properties": {"density": {"bar": "met", "least_change_taken_as_resolved": "12%"}, "Young's modulus": {"bar": "missed, with an error in a change of 21% (23% among films), against a bar of 11% and 64% for predicting no change", "least_change_taken_as_resolved": "26%"}, "refractive index": {"bar": "missed, with an error in a change of 4.1% among films, against a bar of 3.5% and 19% for predicting no change", "least_change_taken_as_resolved": "7%"}, "dielectric constant κ": {"bar": "missed, with an error in a change of 37% (45% among films), against a bar of 15% and 90% for predicting no change", "least_change_taken_as_resolved": "45%"}, "Tauc gap": {"bar": "missed, with an error in a change of 23%, against a bar of 9% and 39% for predicting no change", "least_change_taken_as_resolved": "26%"}, "mean bond length": {"bar": "missed, with an error in a change of 2.7% among films, against a bar of 2% and 22% for predicting no change", "least_change_taken_as_resolved": "4%"}, "mean coordination number": {"bar": "missed, with an error in a change of 13% (15% among films), against a bar of 10% and 69% for predicting no change", "least_change_taken_as_resolved": "17%"}}}, "density_g_per_cm3": {"mean": 3.681, "standard_error": 0.034, "cells": 6}, "youngs_modulus_gpa": {"mean": 154.888, "standard_error": 5.628, "cells": 6}, "refractive_index": {"mean": 2.007, "standard_error": 0.012, "cells": 4}, "static_dielectric_constant": {"mean": 11.601, "standard_error": 0.769, "cells": 4}, "tauc_gap_ev": {"mean": 4.32, "standard_error": 0.1, "cells": 4}, "mean_coordination": {"mean": 4.661, "standard_error": 0.027, "cells": 6}, "mean_bond_length_angstrom": {"mean": 1.981, "standard_error": 0.007, "cells": 6}, "formation_energy_ev_per_atom": {"mean": -1.926, "standard_error": 0.011, "cells": 6}, "reuss_lower_bound_on_youngs_modulus_gpa": 136.405, "neighbours": {"N": {"Si": {"number": 2.325, "median_distance_angstrom": 1.726}, "Y": {"number": 1.196, "median_distance_angstrom": 2.431}}, "O": {"Si": {"number": 1.5, "median_distance_angstrom": 1.662}, "Y": {"number": 1.492, "median_distance_angstrom": 2.377}}, "Si": {"N": {"number": 3.016, "median_distance_angstrom": 1.726}, "O": {"number": 0.957, "median_distance_angstrom": 1.662}}, "Y": {"N": {"number": 3.986, "median_distance_angstrom": 2.431}, "O": {"number": 2.444, "median_distance_angstrom": 2.377}}}, "spectrum": {"note": "Near and below the gap it includes the defect states that so fast a quench leaves.", "photon_energy_ev": [3.3, 3.8, 4.3, 4.8, 5.3, 5.8, 6.3, 6.8, 7.3], "epsilon_2": [0.0, 0.004, 0.053, 0.248, 0.584, 1.214, 1.96, 2.636, 3.135]}, "notes_on_the_results": {"remarks": ["HSE06's highest filled and lowest empty levels at Γ, which may be a defect's, lie 3.86, 4.01, 4.23, 3.61 eV apart in the cells. It puts the six levels on each side of the gap 0.92 eV further apart, on average, than r²SCAN does.", "Tauc's line is fitted to the cells' mean r²SCAN spectrum of independent electrons, raised by that much, where α is 30,000 to 200,000 cm⁻¹. α first reaches 10,000 cm⁻¹ at 4.45 eV and 100,000 cm⁻¹ at 5.55 eV.", "The cells' own indices are 1.989, 2.042, 1.994, 2.005, and those cells' mean density is 3.652 g/cm³."]}, "run_times": ["melt and quench on the learned potential PET-MAD-S 1.6 (with VASP's single points, to correct its pressure), 6 runs (100 to 103 atoms): 7,039 to 7,428 s each on 4 vCPUs (AMD EPYC).", "r²SCAN+rVV10 relaxation in VASP, 6 runs (100 to 103 atoms): 203 to 508 s each on 16 vCPUs (AMD EPYC, Intel Xeon).", "r²SCAN response to a field in VASP, 4 runs (100 to 103 atoms): 694 to 985 s each on 16 vCPUs (Intel Xeon).", "r²SCAN+rVV10 force constants in VASP, 4 runs (100 to 103 atoms): 513 to 642 s each on 16 vCPUs (AMD EPYC, Intel Xeon).", "r²SCAN+rVV10 elastic constants in VASP, 6 runs (100 to 103 atoms): 591 to 2,945 s each on 16 vCPUs (AMD EPYC, Intel Xeon).", "HSE06 levels in VASP, 4 runs (100 to 103 atoms): 147 to 211 s each on 16 vCPUs (AMD EPYC).", "r²SCAN optical spectrum in VASP, 4 runs (100 to 103 atoms): 528 to 714 s each on 16 vCPUs (AMD EPYC, Intel Xeon)."]}